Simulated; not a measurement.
{"formula": "TaV3Ru6", "space_group": "P2_1/m", "property": "orbital make-up of the electronic states", "method": {"name": "r²SCAN, with Löwdin's projections of the states", "program": "our DFT code", "known_error": "In our tests on 61 crystals, our DFT code and VASP agreed within 0.05 eV on a centre and 1 point on a share nine times in ten, but another choice of orbitals often changes a share by 10 to 60% of itself, and typically moves a centre by 0.1 eV, or by 0.3 for an early metal's d and 0.7 for a metal's p."}, "notes": ["Our DFT code projects the states on free atoms' orbitals, made orthogonal by Löwdin's method, and our own script averages over energy, so counts and shares are approximate.", "A shell's centre is the mean energy of the middle 80% of its filled states, over all its element's atoms, and its marks are the means around their 10% and 90% points. Its count includes its share of the bonds, so a formally empty shell has one too.", "Energies are from the Fermi level, and states are counted down to −12 eV, or −17 for Ta 5d and V 3d. A shell may have gaps between its marks, so its centre is a mean and needn't be a level. Weight in a distant band can pull a mark far out, and the centre too.", "Densities of states are of both spins, and are converged to about 5%, except beside narrow peaks and in dips. Those at the Fermi level are averaged over about 0.1 eV, so beside a steep edge they take in its tail.", "The rest of the states lies in shells that aren't named, such as most elements' outer s, or in no orbital, as between the atoms. Most metals' empty p shells aren't projected on, so their neighbours' counts and shares take in part of that weight.", "These states are calculated without spin–orbit coupling, which would split Ta 5d."], "structure": {"cell": {"a": 7.781, "b": 4.077, "c": 8.863, "beta": 97.71}, "sites": [["Ta", "2e", 0.0532, 0.25, 0.3861], ["V", "2e", 0.2442, 0.25, 0.0461], ["V", "2e", 0.4417, 0.25, 0.6049], ["V", "2e", 0.6518, 0.25, 0.1772], ["Ru", "2e", 0.1882, 0.25, 0.7381], ["Ru", "2e", 0.3844, 0.25, 0.3185], ["Ru", "2e", 0.5429, 0.25, 0.8964], ["Ru", "2e", 0.7327, 0.25, 0.4819], ["Ru", "2e", 0.854, 0.25, 0.7784], ["Ru", "2e", 0.9257, 0.25, 0.0784]], "relaxed_in": "r²SCAN", "starting_structure": "a calculated one from the Alexandria database"}, "values": {"filled_shells": {"Ta 5d": {"electrons_per_atom": 3.8, "centre_eV": -2.99, "lower_mark_eV": -5.3, "upper_mark_eV": -0.9}, "V 3d": {"electrons_per_atom": 3.8, "centre_eV": -2.88, "lower_mark_eV": -5.0, "upper_mark_eV": -0.8}, "Ru 4d": {"electrons_per_atom": 7.3, "centre_eV": -3.2, "lower_mark_eV": -5.2, "upper_mark_eV": -1.1}}, "states_at_the_fermi_level_per_eV_per_atom": 0.54, "mean_states_per_eV_per_atom_in_ranges_from_the_fermi_level": {"−1.5 to 0 eV": 0.78, "−0.3 to 0 eV": 0.41, "0 to 0.3 eV": 0.72, "0 to 1.5 eV": 1.34}, "shares_at_the_fermi_level_percent": {"Ru 4d": 50, "V 3d": 36, "Ta 5d": 4, "the rest": 9}, "states_at_the_fermi_level_per_eV_per_atom_of_its_element": {"Ta 5d": 0.23, "V 3d": 0.66, "Ru 4d": 0.45}}, "ground_state": {"method": "r²SCAN", "program": "our DFT code", "energy_above_hull_meV_per_atom": 43, "magnetic_order": "none"}, "notes_on_the_results": {"notes": ["Within 1.5 eV of the Fermi level the density of states, per eV and atom and averaged over about 0.1 eV, is highest (1.72) at +1.35 eV. Within 1.5 eV of the Fermi level it is lowest (0.38) at −0.20 eV."]}, "run_times": {"this_property": ["Our DFT code, r²SCAN single point with density of states (20 atoms, 180 k-points, 1,152-point k-mesh for the density of states): 3.0 min on 16 vCPUs (Intel Xeon)."]}}